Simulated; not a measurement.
{"material": "LaTe on O-terminated diamond(001)", "family": "contacts to diamond", "design": {"semiconductor": "diamond", "face": "(001)", "contact": "LaTe", "termination": "O"}, "name": "LaTe on O-terminated diamond(001)", "semiconductor": "diamond", "semiconductor_face": "(001)", "contact": "LaTe", "contact_structure": "relaxed from COD 4344351", "contact_space_group": "Fm-3m", "spin": "none, so any magnetic order is left out", "terminating_element": "O", "segregated_element": null, "method": "Periodic cells of alternating semiconductor and contact, each with two interfaces and its own orientation of the contact, which takes the strain. The learned potential PET-MAD chose each cell's endings and arrangement. Our DFT code then relaxed all but the semiconductor's middle in r²SCAN (PAW, 480 eV). A barrier joins r²SCAN's Fermi level to the bulk's HSE06 band edges through the electrostatic potential in that middle, with spin–orbit coupling in the valence edge. It and the interface energy are means of the cell's two interfaces. The interface energy is against the bulk semiconductor and the strained contact, whose strain energy is the learned potential's, at the chemical potentials given, which are in the middle of any range that is left free, and against the pure element for any added atoms. That with no reservoir has each cell at the potentials that favour it least, of those that the two crystals allow. A relaxation has settled once its forces are under 0.12 eV/Å and the next step promises under 0.03 eV, or once they are under 0.35 eV/Å and two steps have gained under 0.03 eV.", "check_against_measurements": {"summary": "This method failed its comparison with measurements on such contacts. Against published hole barriers of 38 contacts on bare or terminated diamond, it was 0.62 eV off (root mean square), and 0.31 eV too high on average. The difference between two contacts or terminations was 0.66 eV off, which ties with the 0.67 eV of predicting none. Compounds and interface energies are unchecked. That comparison came before terminated faces were made to keep their order, and a rerun of most of those cases was no better. The calculated gap is 5.30 eV, against a measured 5.47 (as quoted by Baumann and Nemanich, Journal of Applied Physics 83, 2072, 1998). So these values are this method's, and aren't known to be a real contact's.", "properties": {}}, "notes": ["with one cell, the barrier is that of the arrangement found, and another search could give a different one", "the interface energy includes the added atoms' binding, against their own gas or crystal, so it can be negative", "every interface is clean and at 0 K; the search lets the outer 3 to 4 Å of each crystal mix, which for a reactive metal can take up most or all of the contact, as that may be only 11 Å thick", "the search is short and can miss the lowest arrangement, and the barriers have no image lowering or band bending", "the k-mesh is shifted to leave out the zone's centre, so states at a band's very edge aren't sampled; a negative barrier means that the Fermi level lies in the band, and its size is rough", "VASP supplied the band edges' small steps from the k-mesh to the true extrema, and the spin–orbit shift", "each face has one terminating atom for each of its outer atoms, and the search favoured arrangements that keep that layer on it under the contact"], "electron_barrier_eV": 3.06, "hole_barrier_eV": 2.24, "hse06_band_gap_eV": 5.3, "interface_energy_J_per_m2": -3.28, "interface_energy_with_no_reservoir_J_per_m2": -3.28, "values_are": "means over the cells", "cells_without_a_result": 0, "barrier_standard_error_eV": 0.52, "barrier_standard_error_is": "from the 0.52 eV by which such a contact's cells usually scatter", "chemical_potentials_against_the_elements_eV": {"C": 0.0, "La": -1.84, "Te": -1.84}, "cells": [{"contact_face": "(110)", "contact_strains_percent": [0.7, -5.1], "area_angstrom2": 57.1, "formula": "C189La12O18Te12", "electron_barrier_eV": 3.06, "hole_barrier_eV": 2.24, "interface_energy_J_per_m2": -3.28, "k_mesh": [4, 4, 1], "largest_force_eV_per_angstrom": 0.101, "relaxation_settled": true, "thickest_mixed_layer_angstrom": 0.0, "contact_atoms": 24, "contact_atoms_over_3.6_angstrom_from_the_semiconductors": 20, "structure_from_the_learned_potential": {"lattice_angstrom": [[-7.553, 0.0, 0.0], [-2.518, -7.553, 0.0], [-3.163, -1.521, 37.717]], "species": ["Te", "Te", "La", "La", "Te", "Te", "La", "La", "O", "O", "O", "O", "O", "O", "O", "O", "O", "C", "C", "C", "C", "C", "C", "C", "C", "C", "C", "C", "C", "C", "C", "C", "C", "C", "C", "C", "C", "C", "C", "C", "C", "C", "C", "C", "C", "C", "C", "C", "C", "C", "C", "C", "C", "C", "C", "C", "C", "C", "C", "C", "C", "C", "C", "C", "C", "C", "C", "C", "C", "C", "C", "C", "C", "C", "C", "C", "C", "C", "C", "C", "C", "C", "C", "C", "C", "C", "C", "C", "C", "C", "C", "C", "C", "C", "C", "C", "C", "C", "C", "C", "C", "C", "C", "C", "C", "C", "C", "C", "C", "C", "C", "C", "C", "C", "C", "C", "C", "C", "C", "C", "C", "C", "C", "C", "C", "C", "C", "C", "C", "C", "C", "C", "C", "C", "C", "C", "C", "C", "C", "C", "C", "C", "C", "C", "C", "C", "C", "C", "C", "C", "C", "C", "C", "C", "C", "C", "C", "C", "C", "C", "C", "C", "C", "C", "C", "C", "C", "C", "C", "C", "C", "C", "C", "C", "C", "C", "C", "C", "C", "C", "C", "C", "C", "C", "C", "C", "C", "C", "C", "C", "C", "C", "C", "C", "C", "C", "C", "C", "C", "C", "C", "C", "C", "C", "C", "C", "O", "O", "O", "O", "O", "O", "O", "O", "O", "La", "La", "Te", "Te", "La", "La", "Te", "Te", "La", "La", "Te", "Te", "La", "La", "Te", "Te"], "cartesian_positions_angstrom": [[-7.453, -4.239, -14.599], [-2.454, -0.422, -14.538], [-2.43, -6.109, -14.33], [-4.989, -2.314, -14.312], [-3.504, -4.066, -12.207], [-6.224, -0.423, -12.187], [-2.444, -1.14, -10.711], [-8.502, -5.056, -10.298], [-1.388, -2.943, -9.451], [-6.19, -7.046, -9.292], [-6.259, -2.126, -9.13], [-8.814, -7.067, -9.116], [-6.357, -4.638, -9.112], [-1.118, -0.656, -9.078], [-3.769, -1.58, -8.768], [-3.729, -6.049, -8.77], [-3.816, -3.821, -8.745], [-3.735, -0.128, -8.155], [-3.728, -7.383, -8.083], [-1.283, -3.099, -8.031], [-6.29, -2.449, -7.97], [-8.801, -7.42, -7.953], [-3.779, -2.66, -7.928], [-3.782, -4.974, -7.924], [-6.324, -4.932, -7.92], [-8.835, -4.665, -7.879], [-2.495, -0.002, -7.197], [-5.005, -0.028, -7.195], [-7.563, -2.596, -7.174], [-2.51, -7.513, -7.147], [-2.508, -2.618, -7.114], [-5.054, -5.027, -7.094], [-7.581, -5.0, -7.096], [-5.038, -2.564, -7.086], [-2.512, -4.979, -7.052], [-2.48, -1.282, -6.294], [-7.573, -1.264, -6.284], [-5.051, -6.314, -6.251], [-7.552, -6.293, -6.256], [-5.029, -1.267, -6.25], [-2.505, -6.271, -6.221], [-5.05, -3.782, -6.177], [-7.524, -3.767, -6.171], [-2.541, -3.775, -6.142], [-3.764, -1.266, -5.368], [-6.297, -1.26, -5.365], [-1.252, -1.266, -5.367], [-6.295, -6.307, -5.358], [-8.809, -6.298, -5.345], [-3.779, -6.303, -5.346], [-6.291, -3.778, -5.303], [-8.807, -3.776, -5.303], [-3.787, -3.781, -5.291], [-3.774, -0.008, -4.463], [-8.813, -7.555, -4.458], [-1.262, -0.004, -4.46], [-6.294, -5.045, -4.446], [-3.781, -2.516, -4.444], [-1.253, -2.518, -4.446], [-6.295, -2.516, -4.447], [-8.804, -5.04, -4.442], [-3.784, -5.046, -4.44], [-2.518, -5.036, -3.561], [-2.518, -2.518, -3.561], [-7.553, -5.036, -3.561], [-7.553, -2.518, -3.561], [-7.553, 0.0, -3.561], [-5.036, -5.036, -3.561], [-5.036, -2.518, -3.561], [-5.036, 0.0, -3.561], [-2.518, 0.0, -3.561], [-2.518, -3.777, -2.67], [-2.518, -1.259, -2.67], [-7.553, -3.777, -2.67], [-7.553, -1.259, -2.67], [-2.518, -6.294, -2.67], [-5.036, -3.777, -2.67], [-5.036, -1.259, -2.67], [-7.553, -6.294, -2.67], [-5.036, -6.294, -2.67], [-8.812, -6.294, -1.78], [-1.259, -3.777, -1.78], [-6.294, -6.294, -1.78], [-6.294, -3.777, -1.78], [-6.294, -1.259, -1.78], [-3.777, -6.294, -1.78], [-3.777, -3.777, -1.78], [-3.777, -1.259, -1.78], [-1.259, -1.259, -1.78], [-8.812, -5.036, -0.89], [-1.259, -2.518, -0.89], [-6.294, -5.036, -0.89], [-6.294, -2.518, -0.89], [-6.294, 0.0, -0.89], [-3.777, -5.036, -0.89], [-3.777, -2.518, -0.89], [-3.777, 0.0, -0.89], [-1.259, 0.0, -0.89], [-7.553, -7.553, 0.0], [-7.553, -5.036, 0.0], [-5.036, -7.553, 0.0], [-5.036, -5.036, 0.0], [-5.036, -2.518, 0.0], [-2.518, -7.553, 0.0], [-2.518, -5.036, 0.0], [-2.518, -2.518, 0.0], [-7.553, -2.518, 0.0], [-7.553, -6.294, 0.89], [-7.553, -3.777, 0.89], [-5.036, -6.294, 0.89], [-5.036, -3.777, 0.89], [-5.036, -1.259, 0.89], [-2.518, -6.294, 0.89], [-2.518, -3.777, 0.89], [-2.518, -1.259, 0.89], [-7.553, -1.259, 0.89], [-3.777, -1.259, 1.78], [-6.294, -6.294, 1.78], [-1.259, -1.259, 1.78], [-3.777, -6.294, 1.78], [-3.777, -3.777, 1.78], [-6.294, -1.259, 1.78], [-8.812, -6.294, 1.78], [-8.812, -3.777, 1.78], [-6.294, -3.777, 1.78], [-6.294, -7.553, 2.67], [-6.294, -5.036, 2.67], [-3.777, -7.553, 2.67], [-3.777, -5.036, 2.67], [-3.777, -2.518, 2.67], [-8.812, -7.553, 2.67], [-8.812, -5.036, 2.67], [-1.259, -2.518, 2.67], [-6.294, -2.518, 2.67], [-2.518, -2.518, 3.561], [-2.518, 0.0, 3.561], [-7.553, -2.518, 3.561], [-2.518, -7.553, 3.561], [-2.518, -5.036, 3.561], [-5.036, -2.518, 3.561], [-7.553, -7.553, 3.561], [-7.553, -5.036, 3.561], [-5.036, -5.036, 3.561], [-5.033, -6.298, 4.452], [-7.554, -3.777, 4.454], [-7.549, -6.292, 4.449], [-2.52, -1.253, 4.449], [-5.041, -3.779, 4.45], [-5.042, -1.258, 4.449], [-2.52, -6.292, 4.453], [-2.519, -3.781, 4.448], [-7.558, -1.257, 4.449], [-6.293, -6.294, 5.335], [-6.295, -3.773, 5.338], [-8.814, -3.781, 5.337], [-3.781, -1.262, 5.335], [-3.78, -3.783, 5.339], [-8.81, -6.295, 5.34], [-6.298, -1.252, 5.338], [-3.776, -6.293, 5.342], [-1.264, -1.252, 5.335], [-1.266, -2.514, 6.211], [-6.3, -5.031, 6.222], [-3.781, -0.003, 6.22], [-6.297, -2.506, 6.225], [-3.782, -2.525, 6.227], [-8.815, -5.041, 6.236], [-3.776, -5.039, 6.241], [-6.292, 0.0, 6.234], [-3.782, -7.547, 6.235], [-7.56, -2.503, 7.092], [-2.522, -2.535, 7.1], [-5.047, -5.025, 7.113], [-7.55, -5.036, 7.114], [-5.05, -7.546, 7.112], [-7.549, -7.566, 7.117], [-5.038, -2.514, 7.123], [-2.515, -5.041, 7.139], [-2.518, -7.539, 7.132], [-7.553, -3.738, 7.964], [-2.525, -1.294, 7.967], [-5.053, -6.254, 8.001], [-7.576, -1.24, 8.008], [-5.056, -3.777, 8.013], [-7.534, -6.34, 8.007], [-5.025, -1.248, 8.02], [-2.514, -3.79, 8.017], [-2.524, -6.293, 8.049], [-1.307, -1.255, 8.873], [-8.772, -3.779, 8.88], [-6.341, -3.759, 8.889], [-6.31, -1.254, 8.9], [-3.782, -3.783, 8.904], [-3.735, -1.259, 8.911], [-3.828, -6.295, 8.924], [-6.284, -6.289, 8.94], [-8.774, -6.287, 8.934], [-1.235, -2.519, 9.714], [-3.821, -2.524, 9.736], [-6.299, -2.508, 9.746], [-6.269, -0.002, 9.737], [-1.653, -0.009, 9.736], [-6.684, -5.014, 9.76], [-8.415, -5.014, 9.757], [-3.802, -5.035, 9.77], [-5.862, -7.553, 9.804], [-5.036, -2.512, 10.558], [-2.494, -2.555, 10.579], [-7.556, -2.494, 10.567], [-6.179, -0.078, 10.944], [-3.808, -5.0, 10.963], [-1.171, -0.096, 10.994], [-6.306, -4.964, 11.047], [-8.83, -4.976, 11.036], [-3.654, -0.097, 11.157], [-7.563, -6.025, 12.46], [-2.092, -1.159, 12.574], [-5.368, -1.714, 13.924], [-3.289, -5.966, 13.992], [-4.364, -3.835, 15.966], [-6.86, -0.104, 16.14], [-6.904, -5.692, 16.278], [-1.819, -2.0, 16.282], [-3.104, -0.064, 18.565], [-8.133, -3.854, 18.6], [-5.586, -2.006, 18.518], [-3.118, -5.717, 18.509], [-6.859, -0.08, 20.834], [-4.352, -3.849, 20.882], [-1.839, -1.952, 20.926], [-6.865, -5.742, 20.94]]}, "structure_relaxed_in_r2scan": {"lattice_angstrom": [[-7.553, 0.0, 0.0], [-2.518, -7.553, 0.0], [-2.838, -1.596, 37.684]], "species": ["Te", "Te", "La", "La", "Te", "Te", "La", "La", "O", "O", "O", "O", "O", "O", "O", "O", "O", "C", "C", "C", "C", "C", "C", "C", "C", "C", "C", "C", "C", "C", "C", "C", "C", "C", "C", "C", "C", "C", "C", "C", "C", "C", "C", "C", "C", "C", "C", "C", "C", "C", "C", "C", "C", "C", "C", "C", "C", "C", "C", "C", "C", "C", "C", "C", "C", "C", "C", "C", "C", "C", "C", "C", "C", "C", "C", "C", "C", "C", "C", "C", "C", "C", "C", "C", "C", "C", "C", "C", "C", "C", "C", "C", "C", "C", "C", "C", "C", "C", "C", "C", "C", "C", "C", "C", "C", "C", "C", "C", "C", "C", "C", "C", "C", "C", "C", "C", "C", "C", "C", "C", "C", "C", "C", "C", "C", "C", "C", "C", "C", "C", "C", "C", "C", "C", "C", "C", "C", "C", "C", "C", "C", "C", "C", "C", "C", "C", "C", "C", "C", "C", "C", "C", "C", "C", "C", "C", "C", "C", "C", "C", "C", "C", "C", "C", "C", "C", "C", "C", "C", "C", "C", "C", "C", "C", "C", "C", "C", "C", "C", "C", "C", "C", "C", "C", "C", "C", "C", "C", "C", "C", "C", "C", "C", "C", "C", "C", "C", "C", "C", "C", "C", "C", "C", "C", "C", "C", "O", "O", "O", "O", "O", "O", "O", "O", "O", "La", "La", "Te", "Te", "La", "La", "Te", "Te", "La", "La", "Te", "Te", "La", "La", "Te", "Te"], "cartesian_positions_angstrom": [[-7.712, -4.22, -14.456], [-2.74, -0.382, -14.421], [-2.719, -6.047, -14.379], [-5.252, -2.284, -14.293], [-3.697, -4.013, -12.147], [-6.682, -0.452, -12.196], [-2.379, -1.127, -10.744], [-8.646, -5.118, -10.318], [-1.399, -2.946, -9.439], [-6.166, -7.061, -9.321], [-6.257, -2.184, -9.146], [-8.797, -7.156, -9.163], [-6.408, -4.686, -9.116], [-1.109, -0.666, -9.066], [-3.762, -1.562, -8.763], [-3.71, -6.047, -8.768], [-3.823, -3.812, -8.728], [-3.728, -0.142, -8.182], [-3.723, -7.382, -8.08], [-1.29, -3.101, -8.046], [-6.292, -2.459, -7.979], [-8.797, -7.43, -7.977], [-3.778, -2.645, -7.923], [-3.78, -4.97, -7.918], [-6.337, -4.942, -7.932], [-8.83, -4.681, -7.877], [-2.493, -0.004, -7.208], [-5.007, -0.02, -7.205], [-7.575, -2.586, -7.187], [-2.506, -7.497, -7.153], [-2.504, -2.618, -7.117], [-5.058, -5.024, -7.1], [-7.58, -5.007, -7.086], [-5.038, -2.552, -7.086], [-2.511, -4.976, -7.047], [-2.479, -1.281, -6.298], [-7.573, -1.259, -6.293], [-5.056, -6.31, -6.256], [-7.55, -6.294, -6.251], [-5.027, -1.261, -6.249], [-2.505, -6.266, -6.221], [-5.057, -3.778, -6.182], [-7.525, -3.769, -6.181], [-2.538, -3.777, -6.142], [-3.761, -1.26, -5.369], [-6.299, -1.26, -5.37], [-1.254, -1.262, -5.372], [-6.296, -6.302, -5.355], [-8.807, -6.298, -5.344], [-3.781, -6.297, -5.35], [-6.294, -3.771, -5.305], [-8.806, -3.772, -5.306], [-3.79, -3.775, -5.3], [-3.773, -0.003, -4.464], [-8.815, -7.555, -4.46], [-1.26, -0.002, -4.464], [-6.296, -5.039, -4.444], [-3.78, -2.513, -4.445], [-1.254, -2.514, -4.448], [-6.294, -2.512, -4.446], [-8.803, -5.037, -4.442], [-3.785, -5.039, -4.441], [-2.518, -5.036, -3.561], [-2.518, -2.518, -3.561], [-7.553, -5.036, -3.561], [-7.553, -2.518, -3.561], [-7.553, 0.0, -3.561], [-5.036, -5.036, -3.561], [-5.036, -2.518, -3.561], [-5.036, 0.0, -3.561], [-2.518, 0.0, -3.561], [-2.518, -3.777, -2.67], [-2.518, -1.259, -2.67], [-7.553, -3.777, -2.67], [-7.553, -1.259, -2.67], [-2.518, -6.294, -2.67], [-5.036, -3.777, -2.67], [-5.036, -1.259, -2.67], [-7.553, -6.294, -2.67], [-5.036, -6.294, -2.67], [-8.812, -6.294, -1.78], [-1.259, -3.777, -1.78], [-6.294, -6.294, -1.78], [-6.294, -3.777, -1.78], [-6.294, -1.259, -1.78], [-3.777, -6.294, -1.78], [-3.777, -3.777, -1.78], [-3.777, -1.259, -1.78], [-1.259, -1.259, -1.78], [-8.812, -5.036, -0.89], [-1.259, -2.518, -0.89], [-6.294, -5.036, -0.89], [-6.294, -2.518, -0.89], [-6.294, 0.0, -0.89], [-3.777, -5.036, -0.89], [-3.777, -2.518, -0.89], [-3.777, 0.0, -0.89], [-1.259, 0.0, -0.89], [-7.553, -7.553, 0.0], [-7.553, -5.036, 0.0], [-5.036, -7.553, 0.0], [-5.036, -5.036, 0.0], [-5.036, -2.518, 0.0], [-2.518, -7.553, 0.0], [-2.518, -5.036, 0.0], [-2.518, -2.518, 0.0], [-7.553, -2.518, 0.0], [-7.553, -6.294, 0.89], [-7.553, -3.777, 0.89], [-5.036, -6.294, 0.89], [-5.036, -3.777, 0.89], [-5.036, -1.259, 0.89], [-2.518, -6.294, 0.89], [-2.518, -3.777, 0.89], [-2.518, -1.259, 0.89], [-7.553, -1.259, 0.89], [-3.777, -1.259, 1.78], [-6.294, -6.294, 1.78], [-1.259, -1.259, 1.78], [-3.777, -6.294, 1.78], [-3.777, -3.777, 1.78], [-6.294, -1.259, 1.78], [-8.812, -6.294, 1.78], [-8.812, -3.777, 1.78], [-6.294, -3.777, 1.78], [-6.294, -7.553, 2.67], [-6.294, -5.036, 2.67], [-3.777, -7.553, 2.67], [-3.777, -5.036, 2.67], [-3.777, -2.518, 2.67], [-8.812, -7.553, 2.67], [-8.812, -5.036, 2.67], [-1.259, -2.518, 2.67], [-6.294, -2.518, 2.67], [-2.518, -2.518, 3.561], [-2.518, 0.0, 3.561], [-7.553, -2.518, 3.561], [-2.518, -7.553, 3.561], [-2.518, -5.036, 3.561], [-5.036, -2.518, 3.561], [-7.553, -7.553, 3.561], [-7.553, -5.036, 3.561], [-5.036, -5.036, 3.561], [-5.036, -6.294, 4.451], [-7.553, -3.778, 4.45], [-7.553, -6.294, 4.451], [-2.518, -1.258, 4.449], [-5.037, -3.778, 4.45], [-5.036, -1.257, 4.45], [-2.517, -6.294, 4.453], [-2.517, -3.778, 4.451], [-7.554, -1.257, 4.45], [-6.294, -6.294, 5.34], [-6.295, -3.774, 5.34], [-8.811, -3.781, 5.34], [-3.776, -1.261, 5.339], [-3.777, -3.78, 5.34], [-8.812, -6.296, 5.345], [-6.295, -1.255, 5.34], [-3.777, -6.292, 5.345], [-1.261, -1.255, 5.339], [-1.261, -2.517, 6.217], [-6.294, -5.033, 6.227], [-3.776, -0.003, 6.226], [-6.293, -2.507, 6.228], [-3.779, -2.526, 6.227], [-8.811, -5.044, 6.24], [-3.776, -5.035, 6.237], [-6.296, -0.001, 6.236], [-3.78, -7.546, 6.237], [-7.558, -2.503, 7.099], [-2.518, -2.533, 7.103], [-5.04, -5.027, 7.118], [-7.545, -5.04, 7.12], [-5.044, -7.549, 7.12], [-7.548, -7.56, 7.117], [-5.035, -2.516, 7.129], [-2.518, -5.044, 7.142], [-2.519, -7.544, 7.138], [-7.551, -3.743, 7.97], [-2.524, -1.293, 7.974], [-5.051, -6.255, 8.01], [-7.57, -1.244, 8.011], [-5.05, -3.781, 8.018], [-7.531, -6.338, 8.009], [-5.022, -1.246, 8.021], [-2.507, -3.789, 8.019], [-2.52, -6.296, 8.057], [-1.303, -1.261, 8.883], [-8.772, -3.778, 8.891], [-6.333, -3.769, 8.9], [-6.304, -1.257, 8.903], [-3.777, -3.778, 8.903], [-3.737, -1.258, 8.917], [-3.82, -6.298, 8.935], [-6.29, -6.292, 8.946], [-8.764, -6.288, 8.934], [-1.232, -2.522, 9.729], [-3.812, -2.524, 9.744], [-6.297, -2.515, 9.752], [-6.255, -0.004, 9.747], [-1.652, -0.013, 9.756], [-6.685, -5.016, 9.778], [-8.415, -5.017, 9.769], [-3.802, -5.031, 9.779], [-5.87, -7.557, 9.811], [-5.035, -2.518, 10.555], [-2.501, -2.55, 10.585], [-7.566, -2.493, 10.571], [-6.17, -0.069, 10.95], [-3.823, -4.987, 10.968], [-1.193, -0.104, 11.012], [-6.328, -4.969, 11.06], [-8.822, -4.974, 11.041], [-3.672, -0.091, 11.144], [-7.583, -6.038, 12.518], [-2.144, -1.13, 12.627], [-5.292, -1.753, 13.976], [-3.202, -5.971, 14.041], [-4.294, -3.872, 16.084], [-6.789, -0.129, 16.238], [-6.834, -5.731, 16.229], [-1.742, -2.024, 16.22], [-3.03, -0.105, 18.577], [-8.07, -3.878, 18.58], [-5.518, -2.037, 18.566], [-3.052, -5.743, 18.548], [-6.809, -0.112, 20.888], [-4.286, -3.896, 20.942], [-1.773, -2.001, 20.951], [-6.825, -5.755, 20.944]]}}], "run_times": ["structure search with the learned potential PET-MAD (231 atoms): 1,834 s on 16 vCPUs (AMD EPYC).", "r²SCAN relaxation in our DFT code (231 atoms): 333 s on 16 vCPUs (AMD EPYC).", "r²SCAN single point in our DFT code (231 atoms): 498 s on 16 vCPUs (AMD EPYC)."]}